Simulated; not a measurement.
{"formula": "Cs4Hg2PbSn", "space_group": "Amm2", "property": "spin–orbit splittings at the band edges", "method": {"name": "r²SCAN with spin–orbit coupling", "program": "dft", "known_error": "In our tests on 11 semiconductors with no atom heavier than tellurium, r²SCAN's split-off energies were typically 5% under the measured ones (in Carrier and Wei, arXiv:cond-mat/0403409), while its gaps are usually too narrow, and its spin splittings have had only one test against measurement (Sakano et al., arXiv:1205.3005)."}, "notes": ["The bands, and so the gap, were made self-consistent with spin–orbit coupling, with no atom moved.", "Coordinates of k are in the reciprocal axes of the conventional cell.", "The remaining notes are on the crystal's structure and ground state.", "Without spin–orbit coupling, the gap in r²SCAN of a compound of Pb, Bi or Po can be far wider than the real one, as it is in PbTe and Bi₂Te₃."], "values": {"r²SCAN_gap_without_the_coupling_eV": 0.57, "r²SCAN_gap_with_the_coupling_eV": 0.55, "valence_top_at": "near k = (0, 0.02, 0)", "conduction_bottom_at": "near k = (0, 0.02, 0)", "valence_spin_splitting_meV": 5, "valence_spin_splitting_coefficient_α_eV_Å": 0.21, "conduction_spin_splitting_meV": 17, "conduction_spin_splitting_coefficient_α_eV_Å": 0.37}, "structure": {"cell": {"a": 7.323, "b": 12.116, "c": 8.536}, "sites": [["Cs", "4d", 0, 0.1656, 0], ["Cs", "4e", 0.5, 0.1668, 0.3299], ["Hg", "4c", 0.2531, 0, 0.6688], ["Pb", "2a", 0, 0, 0.4154], ["Sn", "2b", 0.5, 0, 0.9157]], "relaxed_in": "r²SCAN", "starting_structure": "a calculated one from the Open Quantum Materials Database"}, "ground_state": {"method": "r²SCAN", "program": "dft", "energy_above_hull_meV_per_atom": 0, "magnetic_order": "none"}, "notes_on_the_results": {"notes": ["Without the coupling, neither edge is a threefold level that lies clear of the other bands, so no split-off energy is given.", "Spins at the valence edge: the band's two branches lie 4.6 meV apart. The edge lies 0.011 Å⁻¹ from Γ, where time reversal makes them meet, and 1.2 meV higher than the band there. Near Γ they part by 2αk, with a linear coefficient α of 0.21 eV Å along [0 1 0] and next to nothing across it. The spins keep mostly to one axis, along [1 0 0]. Their component along it makes up 97% of their squared length, with each direction of k weighted by its splitting squared. Rashba's pattern makes up 66% of the spins' squared length, with the same weights.", "Spins at the conduction edge: the band's two branches lie 17 meV apart. The edge lies 0.058 Å⁻¹ from Γ, where time reversal makes them meet, and 3.2 meV lower than the band there. Near Γ they part by 2αk, with a linear coefficient α of 0.37 eV Å along [0 1 0], 0.09 along [1 0 0], and next to nothing at right angles to both. The edge's offset is partly in a direction with less splitting, and parts the levels only as 0.025 Å⁻¹ would at the largest α. The spins keep mostly to one axis, along [1 0 0]. Their component along it makes up 95% of their squared length, with each direction of k weighted by its splitting squared. Rashba's pattern makes up 72% of the spins' squared length, with the same weights."]}, "run_times": {"this_property": ["r²SCAN+SOC single point with band energies (8 atoms, 48 k-points, with a search for the band edges over many further k-points): 71 s on 16 vCPUs (Intel Xeon)."]}}